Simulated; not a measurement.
{"series": "Selective deposition: WF₆ [tungsten hexafluoride], after each inhibitor, on two surfaces. The first is bare TiN(100), and the second is amorphous Al₂O₃ with 7.2 OH per nm²", "what_changes": "the inhibitor", "about": "These values are gathered from the members' own records, and the series may have further members that aren't given here. A pair of members is compared in the methods that have both. The methods disagree on it if two put it in opposite orders, each by more than any stated margin, and it's otherwise too close to tell if one is within that margin. Signs are counted likewise. A percentage is null where the mean size is within the margin. Agreement between methods doesn't show that they're right.", "quantities": [{"quantity": "the inhibitor's binding energy on the first clean surface less that on the second, in eV, which is negative where the first binds it more strongly", "methods_and_checks": ["Plane-wave PAW DFT, on periodic slabs. Learned potentials quenched any glass and proposed the poses and paths, and r²SCAN+rVV10 refined the lowest, so it gives the structures, bond lengths and charges. The other functionals' energies are single points on those structures, with hybrids only where the slab has a gap. A lower pose or path may exist, and only a few sorts of first reaction were searched. This method's transition states missed our check against measurements: r²SCAN+rVV10 put 18 of 19, mostly of small molecules on silicon and metals, lower against the gas than experiments do, and was off by 0.38 eV on average (76% of their mean size, or 3.7 decades in a rate at 250 °C), and rev-vdW-DF2 by 0.30 eV (59%). A second check judged r²SCAN+rVV10's mean errors by pass marks that we fixed beforehand. Its measurements are mostly of small molecules, and its desorptions mostly of weakly bound ones, near 200 K. The 55 free-energy barriers to desorption from metals were 22% off, mostly too high, which passes, but is no better than guessing one value for all (rev-vdW-DF2 was 30% off, mostly too low, and misses). Without Au and Ag r²SCAN+rVV10's error is 32%, which would miss. The 31 on bare oxides and graphite were 18% off, which passes (rev-vdW-DF2 was 29% off, and misses). The 20 prefactors of desorption were 1.5 decades off, mostly too high, which only just passes, but is no better than guessing one value for all. The 16 free-energy barriers to a first reaction on metals were 26% off, mostly too low, which misses (rev-vdW-DF2 was 26% off, mostly too low, and misses). The 14 free-energy barriers to a layer's decomposition on metals were 51% off, mostly too high, which misses, and is no better than guessing one value for all (rev-vdW-DF2 was 50% off, and misses). The worst was four times too high, in a perfect layer that left its fragments no free site, and 3 more layers gave no value. The 10 chances that a precursor reacts at a collision were 4.2 decades off, too high in 8, which misses, and is no better than guessing one value for all (rev-vdW-DF2 was 4.0 decades off, too high in 8, and misses). About half of those references are our estimates from the dose that saturates a face, whereas the calculation is for its best site. The 12 chances that H₂ or CH₄ reacts at a collision with a metal were 1.6 decades off, too high in 12, which passes (rev-vdW-DF2 was 1.0 decades off, too high in 10, and passes). The 43 full layers' densities were 27% off, which misses. On metals the outcome was right for 42 of 43 molecules that react on heating, and 18 of 27 that leave whole, which misses. Another 5 of its slowest cases hadn't ended. No rate was checked for a precursor of Mo, Ru or Hf, on a native oxide, or for any precursor on a layer. These are calculated steps on ideal slabs, and no forecast of whether or where a film grows, even where the methods agree. A rule that we built on such steps called 22 of 50 published cases of selective deposition rightly (44%), where always saying “no selectivity” gets 25."], "members": [{"member": "AcOH [acetic acid]", "note": "Its binding on TiN(100) has these doubts. The program warned of the electronic state or energy of the bound molecule (density in vacuum). Its binding on Al₂O₃ has these doubts. One of the face's protons moved to, or well towards, another atom under the bound molecule. The binding includes that, and no barrier to it was searched for.", "r²SCAN+rVV10": 0.29, "rev-vdW-DF2": 0.28, "optB88-vdW": 0.3}, {"member": "Hacac [acetylacetone (enol)]", "r²SCAN+rVV10": -0.75, "rev-vdW-DF2": -0.43, "optB88-vdW": -0.42}, {"member": "SiMe₂(NMe₂)₂ [bis(dimethylamino)dimethylsilane]", "r²SCAN+rVV10": -0.02, "rev-vdW-DF2": 0.09, "optB88-vdW": 0.17}, {"member": "SiMe₃(NMe₂) [(dimethylamino)trimethylsilane]", "r²SCAN+rVV10": -0.03, "rev-vdW-DF2": 0.06, "optB88-vdW": 0.11}, {"member": "aniline", "r²SCAN+rVV10": 0.1, "rev-vdW-DF2": 0.16, "optB88-vdW": 0.21}], "agreement": {"margin": 0.05, "all methods": {"on_each_member's_sign": {"agree": 3, "disagree": 0, "too_close_to_tell": 2}, "on_each_pair's_order": {"agree": 8, "disagree": 0, "too_close_to_tell": 2}}, "rev-vdW-DF2 against r²SCAN+rVV10": {"on_each_member's_sign": {"agree": 3, "disagree": 0, "too_close_to_tell": 2}, "on_each_pair's_order": {"agree": 9, "disagree": 0, "too_close_to_tell": 1}, "mean_difference": 0.114, "mean_absolute_difference_as_percent_of_the_mean_size": 49.6, "mean_absolute_difference_in_changes_between_members_as_percent_of_their_mean_size": 32.1}, "optB88-vdW against r²SCAN+rVV10": {"on_each_member's_sign": {"agree": 3, "disagree": 0, "too_close_to_tell": 2}, "on_each_pair's_order": {"agree": 8, "disagree": 0, "too_close_to_tell": 2}, "mean_difference": 0.156, "mean_absolute_difference_as_percent_of_the_mean_size": 65.5, "mean_absolute_difference_in_changes_between_members_as_percent_of_their_mean_size": 32.6}}}]}